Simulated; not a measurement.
{"step": "cyclo[C(CH2CH3)(SiI2)CHCHCHCH]* → cyclo[C(CH2CH3)(SiI)CHCHCHCH]* + I*", "face": "CsCl-type RuSi(110)", "about": "Part of a network of reactions for the thermal atomic layer deposition of RuSi on itself. The slab was cut from the crystal at rev-vdW-DF2's lattice (a = 2.931 Å), and is 6.3 Å thick, with its lowest 50% of atoms held and Ru and Si outermost. In rev-vdW-DF2 it had the lowest surface energy of 8 endings of 5 low-index faces that aren't polar, each in its smallest cell, at chemical potentials midway between those of the film's equilibria with its two neighbouring solids. In rev-vdW-DF2's tests of this slab with Cl, CO and an adatom, a finer k-mesh than the energies' moved an energy of adsorption by up to 0.03 eV (1.5%), a wider cell (where the site was the same) by 0.02 eV (1.1%), and more held layers by 0.04 eV (2.2%), where the percentages are of those energies' mean size. The film is taken to be this form of the crystal, though it may grow in another, or be amorphous.", "method": "Plane-wave PAW DFT in our DFT code. rev-vdW-DF2 made the structures and vibrations, from starts that learned potentials proposed, and r²SCAN+rVV10, optB88-vdW and RPBE are single points on those structures. optB88-vdW is close kin to rev-vdW-DF2, so their agreement shows little, and RPBE has no dispersion, so it binds large fragments too weakly. A star marks what is adsorbed. Each fragment is alone in its cell on a clean face, where a film that grows is crowded and rough. Energies are electronic, with no zero-point energy unless they say so. The slab is Ru56Si56, with its lowest 56 atoms held, in a cell of 1.70 nm² by 25 Å, with a dipole correction. Its k-mesh is 2×2 shifted for structures and 3×3 for energies, which are extrapolated from a Gaussian smearing of 0.2 eV. Each energy had a search for lower electronic states. rev-vdW-DF2's also tested for a magnet, and the other methods have spin only where it found one. Wavenumbers are with the slab held still, so by the reduced mass the stretch of a bond to one of its atoms is too low, by up to about half where that atom is much the lighter. Reactants and products are each at their lowest found, and apart, from runs that aren't among those timed here. Atoms count as bonded within 1.22 times the sum of their covalent radii plus 0.1 Å, and hollows of different stacking aren't told apart.", "search": "The learned potential PET-MAD began 18 scans and 40 guesses with the bonds half made, and refined the lowest, which it also tried at 24 other places. Another learned potential climbed from 32 copies of the lowest tops. DFT tried 3 of the lowest paths, and a lower one may exist. Moves between sites and conformers are taken to be faster than the step. One calculator jumped between all these structures, which is the likely cause of any warning on its trajectory's energy.", "known_errors": ["Against 15 barriers of small molecules on Ru, Rh, Ir and NiAl, derived from measurements (three are those of functionals that match molecular beams, one of them RPBE), the mean absolute error was 0.41 eV (46% of the mean size) in rev-vdW-DF2, 0.50 (55%) in r²SCAN+rVV10, 0.35 (39%) in optB88-vdW and 0.16 (18%) in RPBE. On average rev-vdW-DF2 put the 7 from the gas 0.56 eV (77%) too low, the 5 splittings on the surface 0.29 eV (31%) too low and the 3 recombinations 0.28 eV (22%) too high. In rev-vdW-DF2, 29 differences between them of over 0.2 eV (0.87 on average) were 58% off, and 86% had the right sign. So rev-vdW-DF2 missed our pass mark (0.2 eV and 25%, with differences under 50% off and 85% right in sign). RPBE met it. Trends between faces are barely tested. No measured case had a halogen, a precursor or a large ligand, or was on Mo or a silicide.", "A random 162 steps were searched again on PET-MAD alone, about three times as hard and from another seed. In rev-vdW-DF2 its top was over 0.1 eV lower (about 14% of a typical barrier) in 24, and that much higher in 11. Only 10 of the lower ones were converged saddles that lead to the products, and those were at most 0.5 eV lower.", "As a test of the program alone, VASP made r²SCAN+rVV10 single points on the same structures for 1099 steps of smaller fragments without spin. Its barriers differed from our DFT code's by a mean 0.004 eV (0.6% of their mean size), and by at most 0.03."], "outcome": "The top is a saddle that was converged on DFT's forces, with a negative curvature along its mode. DFT relaxations from its two sides gave the structures before and after it. Those could stop at 0.05 eV/Å, so either may be a shelf and no true minimum.", "top_above_the_reactants_eV": {"rev-vdW-DF2": 0.18, "r²SCAN+rVV10": 0.27, "optB88-vdW": 0.37, "RPBE": 0.77, "range": "0.59 eV, 148% of their mean size (0.19 eV without RPBE)"}, "reaction_energy_eV": {"rev-vdW-DF2": -0.33, "r²SCAN+rVV10": -0.35, "optB88-vdW": -0.11, "RPBE": 0.0, "range": "0.35 eV, 177% of their mean size (0.24 eV without RPBE)", "signs": "too near zero to tell"}, "rates": {"about": "By transition-state theory, at kT/h over the highest in free energy of the top and the two sides, with no tunnelling, diffusion or count of equivalent paths. Where two fragments meet, a constant is per site, and is to be multiplied by both coverages. The adsorbate's atoms vibrate harmonically on a rigid slab, with imaginary modes and those under 50 cm⁻¹ raised to that, which understates the entropy of what is loosely bound.", "°C": [200, 300, 400], "forward": {"rev-vdW-DF2_zero_point_change_to_the_top_eV": -0.01, "rev-vdW-DF2_prefactor_over_the_top_at_300_°C_per_s": "9.2e+10", "log10_rate_constant_per_s": {"rev-vdW-DF2": [9.2, 9.5, 9.7], "r²SCAN+rVV10": [8.2, 8.7, 9.0], "optB88-vdW": [7.2, 7.8, 8.3], "RPBE": [3.0, 4.3, 5.3], "range": [6.2, 5.2, 4.4], "range_without_RPBE": [2.0, 1.7, 1.4]}}, "backward": {"rev-vdW-DF2_zero_point_change_to_the_top_eV": -0.01, "rev-vdW-DF2_prefactor_over_the_top_at_300_°C_per_s": "3.5e+12", "log10_rate_constant_per_s": {"rev-vdW-DF2": [7.2, 8.2, 8.8], "r²SCAN+rVV10": [6.0, 7.2, 8.0], "optB88-vdW": [7.5, 8.4, 9.1], "RPBE": [4.5, 5.9, 6.9], "range": [3.0, 2.5, 2.2], "range_without_RPBE": [1.5, 1.2, 1.1]}}}, "in_rev-vdW-DF2": {"apart": {"cyclo[C(CH2CH3)(SiI2)CHCHCHCH]*": "Si to 1 Ru; I to 1 Ru (×2)", "cyclo[C(CH2CH3)(SiI)CHCHCHCH]*": "Si to 2 Ru and 1 Si; C to 1 Ru (×4)", "I*": "I to 2 Ru"}, "along_the_path": {"before": {"eV_against_the_top_on_the_structures_mesh": -0.14, "parting_Si9–I10_Å": 2.53, "bonded": "Si to 1 Ru and 1 Si; I to 1 Ru; C to 1 Ru (×4)"}, "top": {"eV_against_the_top_on_the_structures_mesh": 0.0, "parting_Si9–I10_Å": 3.05, "bonded": "Si to 1 Ru and 1 Si; I to 1 Ru (×2); C to 1 Ru (×4)"}, "after": {"eV_against_the_top_on_the_structures_mesh": -0.41, "parting_Si9–I10_Å": 5.68, "bonded": "Si to 2 Ru and 1 Si; I to 2 Ru; I to 1 Ru; C to 1 Ru (×4)"}}, "at_the_top": {"bonds_to_the_slab_Å": {"Si9–Ru(s)": [2.31], "Si9–Si(s)": [2.66], "I10–Ru(s)": [2.87], "I11–Ru(s)": [2.85], "C12–Ru(s)": [2.27], "C14–Ru(s)": [2.27], "C16–Ru(s)": [2.27], "C18–Ru(s)": [2.43]}, "own_bonds_Å": {"C1–C5": 1.53, "C5–C8": 1.57, "C8–Si9": 1.96, "Si9–I10": 3.05, "Si9–I11": 2.64, "C8–C12": 1.52, "C12–C14": 1.43, "C14–C16": 1.49, "C8–C18": 1.54, "C16–C18": 1.42}, "bader_charge_e": -0.27, "bader_charges_e": {"C1": 0.03, "C5": 0.04, "C8": -0.57, "Si9": 1.16, "I10": -0.33, "I11": -0.32, "C12": -0.13, "C14": -0.13, "C16": -0.12, "C18": -0.12}, "work_function_eV": {"clean": 5.13, "with_it": 4.5}, "d_band_centre_of_the_bonded_atoms_when_clean_eV": -1.32, "largest_move_of_a_slab_atom_Å": 0.25, "wavenumbers_cm-1": "26i 36 45 56 68 78 93 97 132 147 166 182 214 249 297 325 347 382 401 428 567 594 720 768 773 776 828 850 874 912 915 955 976 1011 1033 1050 1069 1126 1214 1282 1288 1296 1319 1360 1363 1424 1447 1452 2920 2955 2967 3016 3024 3067 3077 3084 3099", "structure_Å": "C1 0.00 0.00 5.03; H2 -1.07 -0.18 4.86; H3 0.19 -0.13 6.10; H4 0.22 1.05 4.78; C5 0.88 -0.97 4.24; H6 0.65 -2.00 4.56; H7 1.94 -0.79 4.49; C8 0.76 -0.92 2.68; Si9 2.11 -2.15 1.96; I10 4.72 -0.80 2.77; I11 0.93 -4.37 2.77; C12 0.99 0.51 2.20; H13 1.86 1.05 2.58; C14 -0.28 1.15 2.06; H15 -0.47 2.18 2.36; C16 -1.35 0.11 2.13; H17 -2.35 0.34 2.50; C18 -0.72 -1.15 2.29; H19 -1.24 -2.02 2.67; Si(s) 0.67 -1.58 -0.21; Ru(s) 3.02 -2.45 -0.15; Ru(s) 5.40 -0.74 -0.03; Ru(s) 0.67 -4.16 -0.06; Ru(s) 0.67 0.98 0.01; Ru(s) -1.60 -0.76 0.05"}}, "notes": ["Whatever has over nine atoms other than H is in a wider cell than the rest. Each energy is taken against its own cell's clean slab."], "run_times": ["a search for a fragment's poses with the learned potential PET-MAD (131 atoms): 1,618 s on 16 vCPUs (Intel Xeon).", "a search for a step's saddles with the learned potential PET-MAD (131 atoms): 1,054 s on 16 vCPUs (Intel Xeon).", "rev-vdW-DF2 search for a saddle and its ends in our DFT code, with the learned potential PET-MAD choosing the steps, 2 runs (131 atoms): 1,179 to 2,263 s each on 16 vCPUs (AMD EPYC, Intel Xeon).", "rev-vdW-DF2 relaxation of a slab in our DFT code (112 atoms): 51 s on 16 vCPUs (AMD EPYC).", "rev-vdW-DF2 single point on a slab in our DFT code, with a search for lower electronic states, 3 runs (112 to 131 atoms): 32 to 1,108 s each on 16 vCPUs (AMD EPYC, Intel Xeon).", "r²SCAN+rVV10 single point on a slab in our DFT code, with a search for lower electronic states, 2 runs (112 to 131 atoms): 232 to 781 s each on 16 vCPUs (AMD EPYC, Intel Xeon).", "optB88-vdW single point on a slab in our DFT code, with a search for lower electronic states, 2 runs (112 to 131 atoms): 64 to 78 s each on 16 vCPUs (AMD EPYC).", "RPBE single point on a slab in our DFT code, with a search for lower electronic states, 2 runs (112 to 131 atoms): 51 to 83 s each on 16 vCPUs (AMD EPYC).", "searches for saddles and their ends with a learned potential, and not DFT (131 atoms): 20 s on one shared H100.", "rev-vdW-DF2 force constants of an adsorbate by finite differences in our DFT code, 4 runs (131 atoms): 725 to 1,828 s each on 16 vCPUs (AMD EPYC, Intel Xeon)."]}